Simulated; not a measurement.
{"formula": "Ho4Ni10Ga21", "space_group": "C2/m", "property": "Bader charges", "method": {"name": "r²SCAN, with Bader's analysis of the density", "program": "our DFT code", "known_error": "In our tests on ten compounds of lanthanides with 4f in the core, our DFT code's charge on the lanthanide was 0.03 to 0.08 e higher than VASP's, and no other element's differed by more."}, "notes": ["Sites are numbered by element in the order of the structure's list, and are given only where an element's atoms differ by 0.05 e or more.", "A Bader charge is not an oxidation state: in a salt it's usually smaller, and in an alloy it also counts how the atoms share the space.", "Our own script averages the atoms' charges, and gives any maximum of the density on a bond between two like atoms of a non-metal or metalloid to those atoms.", "Electrons between the atoms, as in an electride, count as an atom's unless the density has a maximum there.", "The remaining notes are on the crystal's structure and ground state.", "Ho is calculated as trivalent, with its 4f electrons held in the core, so their moment and levels are left out. Its PAW file is pslibrary's, regenerated with an added f projector that was set by agreement with VASP."], "structure": {"cell": {"a": 20.704, "b": 4.036, "c": 15.295, "beta": 124.9}, "sites": [["Ho", "4i", 0.2707, 0, 0.6767], ["Ho", "4i", 0.3804, 0, 0.1674], ["Ni", "4i", 0.0017, 0, 0.6849], ["Ni", "4i", 0.1528, 0, 0.3888], ["Ni", "4i", 0.2505, 0, 0.8854], ["Ni", "4i", 0.3679, 0, 0.3966], ["Ni", "4i", 0.4758, 0, 0.8942], ["Ga", "2a", 0, 0, 0], ["Ga", "4i", 0.0395, 0, 0.8678], ["Ga", "4i", 0.1019, 0, 0.4982], ["Ga", "4i", 0.1138, 0, 0.2039], ["Ga", "4i", 0.1262, 0, 0.6941], ["Ga", "4i", 0.2029, 0, 0.0033], ["Ga", "4i", 0.2529, 0, 0.2064], ["Ga", "4i", 0.2992, 0, 0.4972], ["Ga", "4i", 0.3831, 0, 0.9477], ["Ga", "4i", 0.4352, 0, 0.705], ["Ga", "4i", 0.4941, 0, 0.4095]], "relaxed_in": "r²SCAN", "starting_structure": "a calculated one from the Materials Project"}, "values": {"mean_charges_e": {"Ho": 1.52, "Ni": -0.65, "Ga": 0.02}, "charges_of_unlike_sites_e": {"Ni1": -0.63, "Ni2": -0.63, "Ni3": -0.74, "Ni4": -0.65, "Ni5": -0.58, "Ga1": 0.13, "Ga2": -0.15, "Ga3": 0.14, "Ga4": -0.13, "Ga5": 0.0, "Ga6": -0.12, "Ga7": -0.16, "Ga8": -0.03, "Ga9": 0.2, "Ga10": 0.19, "Ga11": 0.18}, "mean_basin_volumes_Å3": {"Ho": 15.3, "Ni": 14.2, "Ga": 15.3}}, "ground_state": {"method": "r²SCAN", "program": "our DFT code", "energy_above_hull_meV_per_atom": 6, "magnetic_order_without_4f_moments": "none"}, "run_times": {"this_property": ["Our DFT code, r²SCAN single point with Bader charges (35 atoms, 225 k-points): 1.9 min on 16 vCPUs (AMD EPYC)."]}}